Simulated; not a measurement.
{"formula": "C10H12N2O4Zn", "space_group": "P2/c", "property": "band gap under pressure", "method": {"name": "r²SCAN+rVV10, from cells of slightly less and more volume with the shape and atoms relaxed, at 0 K", "program": "dft", "known_error": "In our tests of r²SCAN on nine mostly stiff crystals without moments, the gap's dE/d ln V was on average 1.0 eV from the measured one and its dE/dP 7 meV per GPa, though a soft crystal's error per GPa can be many times that."}, "notes": ["Its molecules, chains or layers are only weakly bound to one another, so the modulus, and any slope per GPa, is rough.", "The remaining notes are on the crystal's structure and ground state.", "The gap in r²SCAN+rVV10 is typically 20 to 30% too narrow, by our tests."], "values": {"gap_slope_with_pressure_meV_per_GPa": -59.2, "gap_slope_with_log_volume_eV": 1.07, "least_direct_gap_slope_with_log_volume_eV": 2.0, "hydrostatic_bulk_modulus_GPa": 18.2}, "structure": {"cell": {"a": 5.545, "b": 7.085, "c": 13.309, "beta": 105.16}, "sites": [["N", "4g", 0.1934, 0.0754, 0.3421], ["H", "4g", 0.1329, 0.0832, 0.408], ["H", "4g", 0.1735, 0.3777, 0.3307], ["H", "4g", 0.1654, 0.394, 0.0783], ["H", "4g", 0.2583, 0.2571, 0.2291], ["H", "4g", 0.3818, 0.0514, 0.3649], ["H", "4g", 0.3541, 0.1696, 0.9788], ["Zn", "2e", 0, 0.8673, 0.25], ["C", "4g", 0.1359, 0.2522, 0.2813], ["C", "4g", 0.2804, 0.239, 0.6182], ["C", "4g", 0.313, 0.4391, 0.0443], ["C", "4g", 0.3958, 0.3744, 0.5581], ["C", "4g", 0.4164, 0.3147, 0.9868], ["O", "4g", 0.1692, 0.3128, 0.6815], ["O", "4g", 0.2932, 0.0654, 0.6034]], "relaxed_in": "r²SCAN+rVV10", "starting_structure": "a measured one from the Crystallography Open Database"}, "ground_state": {"method": "r²SCAN+rVV10", "program": "dft", "energy_above_hull_meV_per_atom": 122, "band_gap_eV": 3.68, "magnetic_order": "none"}, "notes_on_the_results": {"notes": ["With 2% less and more volume (steps of 0.02 in ln V), and the shape and atoms relaxed, the pressure changes by +0.40 and −0.33 GPa, which is a bulk modulus of 18.2 GPa. Each 1% of volume changes a by 0.36%, b by 0.44% and c by 0.10%, and the angles too.", "The r²SCAN+rVV10 gap changes by −23 meV when squeezed and by +20 meV when stretched, so dE/d ln V is 1.07 eV and dE/dP is −59.2 meV per GPa.", "The least direct gap changes by −43 meV when squeezed and by +37 meV when stretched, so its dE/d ln V is 2.00 eV and its dE/dP is −110.2 meV per GPa."]}, "run_times": {"this_property": ["r²SCAN+rVV10 relaxation in a fixed cell, 9 runs (58 atoms, 84 k-points): from 17 s (4 steps) to 55 s (8 steps) on 16 vCPUs (AMD EPYC), summing to 5.4 min.", "r²SCAN+rVV10 single point with band energies, 3 runs (58 atoms, 24 k-points): from 13 s (bands at 28 k-points) to 15 s (bands at 29 k-points) on 16 vCPUs (AMD EPYC), summing to 42 s.", "Together these used 98 vCPU-minutes."]}}